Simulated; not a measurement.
{"formula": "GdTb(PO4)2", "space_group": "I-4m2", "property": "magnetic ground state among collinear orders", "method": {"name": "r²SCAN", "program": "our DFT code", "known_error": "On compounds whose moments are Gd's in our tests, it told rightly whether a magnet has a net moment or is an antiferromagnet in 74 of 88, and gave a net moment to 14 of the 68 antiferromagnets. Its competing phases and elements may have used any of our builds. Put on one zero, their energies agreed within 0.13 meV per atom in nine of ten, but about one magnetic run in fifty ended in another state."}, "notes": ["The moments are spins alone, and a site's is that within a sphere whose radius is about 0.4 of its atom's shortest bond.", "Tb is calculated as trivalent, with its 4f electrons held in the core, so their moment and levels are left out. Its PAW file is pslibrary's, regenerated with an added f projector that was set by agreement with VASP.", "Tb's filled 4f level can really lie above the anions' bands, and narrow the gap greatly.", "The gap in r²SCAN is usually too narrow, unless a real 4f level lies inside it."], "caution": "Some of these results are doubtful; see the notes after them.", "structure": {"cell": {"a": 6.956, "c": 6.072}, "sites": [["Gd", "2a", 0, 0, 0], ["Tb", "2c", 0, 0.5, 0.25], ["P", "2b", 0, 0, 0.5], ["P", "2d", 0, 0.5, 0.75], ["O", "8i", 0.1746, 0, 0.6567], ["O", "8i", 0.327, 0, 0.0915]], "relaxed_in": "r²SCAN", "starting_structure": "a calculated one from the Materials Project"}, "values": {"magnetic_order_without_the_4f_moments_of_Tb": "ferromagnetic", "kind_of_order_is_decided_in_this_method": false, "net_moment_without_the_4f_moments_of_Tb_μB_per_formula_unit": 7.0, "magnetisation_without_the_4f_moments_of_Tb_T": 0.56, "site_moments_without_the_4f_moments_of_Tb_μB": {"Gd": 6.88}}, "ground_state": {"method": "r²SCAN", "program": "our DFT code", "energy_above_hull_meV_per_atom": 1}, "notes_on_the_results": {"notes": ["The magnetic order is undecided, since the lowest states are too close to rank with confidence. One of them has opposed spins and no net moment, and the values are for another.", "This is the lowest state found from five collinear starts. With the full k-points, and relaxed only where that promised a gain, the best other state, in which the share of Gd–Gd pairs that are opposed is half at 5.78 Å, none at 6.07 Å and all at 6.96 Å, lies within 0.1 meV per Gd of it."]}}